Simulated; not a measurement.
{"material": "amorphous Ge₃₃Te₆₇", "nominal_atomic_percent": {"Ge": 33.0, "Te": 67.0}, "how_its_cells_were_made": "A learned potential (a NEP) cooled 6 melts of about 100 atoms (starting temperature 1200 K) at 0.7 to 2.1 K/ps, under 0.3 GPa, and another, PET-MAD, annealed them. VASP, in r²SCAN+rVV10 without spin, then relaxed each glass's atoms and volume at 0 K. The melts were cooled under a load, which was chosen to bring six trial glasses near their measured densities. So fast a quench leaves more disorder than a real glass has, and the composition may really crystallise or unmix.", "cell": "Number 4 of 6. One cell's values scatter about the glass's.", "atoms_in_the_cell": {"Ge": 33, "Te": 67}, "structure": {"method": "A learned potential's quench, last relaxed in r²SCAN+rVV10 by our DFT code.", "cubic_cell_side_angstrom": 14.917, "positions_angstrom": {"Ge": [[7.22, 0.7, 8.59], [1.67, 13.24, 4.05], [4.11, 10.51, 5.18], [4.3, 5.77, 8.52], [6.42, 3.34, 6.43], [12.54, 10.89, 10.21], [3.19, 9.44, 8.76], [8.65, 5.21, 5.27], [5.0, 11.22, 2.88], [8.35, 0.87, 12.44], [1.6, 9.38, 2.75], [13.4, 14.67, 7.55], [2.46, 12.5, 11.13], [1.78, 1.72, 1.0], [7.31, 4.15, 10.43], [10.61, 0.45, 13.65], [5.76, 14.89, 5.02], [1.65, 1.08, 12.55], [7.77, 12.8, 10.58], [14.5, 14.5, 13.37], [1.81, 3.66, 12.87], [8.61, 12.11, 3.3], [9.6, 7.28, 1.1], [11.19, 13.05, 1.18], [5.18, 2.17, 13.69], [1.33, 5.87, 1.29], [13.08, 8.42, 1.71], [4.7, 7.66, 1.59], [11.59, 6.58, 6.98], [10.47, 9.78, 5.92], [12.64, 2.95, 5.68], [0.97, 1.89, 4.7], [8.11, 4.56, 14.19]], "Te": [[12.55, 12.25, 3.33], [3.04, 4.46, 2.71], [8.45, 3.48, 8.12], [8.4, 10.38, 9.87], [0.94, 12.17, 13.18], [11.97, 13.08, 13.55], [4.65, 11.26, 11.96], [10.8, 11.57, 8.13], [12.25, 7.35, 14.38], [11.25, 1.15, 6.98], [9.54, 14.66, 10.08], [13.59, 8.48, 9.67], [1.68, 4.37, 5.11], [6.41, 13.41, 2.62], [3.75, 7.91, 3.98], [5.93, 6.41, 10.57], [7.98, 7.38, 13.36], [13.59, 1.76, 3.48], [5.93, 1.9, 11.08], [11.45, 5.13, 4.7], [14.7, 6.91, 3.13], [2.77, 11.99, 1.82], [0.91, 0.6, 6.97], [2.93, 0.08, 10.46], [10.54, 9.95, 11.8], [7.29, 1.76, 0.17], [10.4, 0.66, 1.37], [7.15, 13.45, 13.01], [7.91, 10.26, 4.98], [1.44, 10.37, 5.31], [14.82, 4.58, 14.46], [1.57, 11.48, 8.87], [13.54, 8.31, 6.84], [2.91, 0.82, 3.32], [13.53, 2.22, 10.69], [7.72, 13.66, 6.65], [11.01, 8.32, 3.24], [7.76, 6.97, 3.27], [4.11, 4.53, 13.88], [5.46, 5.7, 6.15], [14.17, 10.81, 1.48], [11.98, 4.88, 8.9], [13.31, 12.18, 6.84], [5.78, 13.25, 8.91], [2.89, 3.62, 9.18], [10.06, 13.89, 4.52], [3.52, 0.21, 14.3], [14.22, 3.92, 7.59], [1.32, 5.25, 10.86], [6.15, 9.73, 1.01], [9.34, 11.24, 0.94], [2.15, 7.22, 7.92], [3.77, 13.17, 5.81], [9.55, 3.91, 11.79], [3.56, 8.83, 11.27], [6.2, 5.45, 1.51], [2.62, 7.72, 14.89], [5.41, 9.75, 7.38], [4.75, 1.63, 7.3], [13.45, 9.45, 12.93], [9.3, 7.74, 7.3], [10.07, 6.96, 11.61], [12.57, 2.18, 13.28], [10.26, 4.67, 0.89], [13.65, 14.37, 10.2], [14.86, 14.63, 1.09], [7.74, 2.76, 4.3]]}}, "density": {"method": "The volume that VASP's r²SCAN+rVV10 gave after the learned potential's quench.", "known_error": "It was about 4% under the measured density in 32 chalcogenide glasses and films.", "g_per_cm3": 5.48}, "thermal_conductivity": {"method": "Calculated by the harmonic theory of Allen and Feldman, in r²SCAN+rVV10 without spin, by our plane-wave PAW DFT code. That relaxed the cell's atoms again at its volume, to 0.003 eV/Å, and found its force constants by perturbation theory, at 300 eV and Γ. They were interpolated to 4×4×4 wavevectors. The long-ranged forces of the Born charges are left out in this cell, where the filled and empty levels at that k-point, which may be a defect's, lie within 0.5 eV, and the levels there are smeared by 0.05 eV. A mode's diffusivity sums its couplings to the others by the heat flux, and we gave that sum's delta function a Gaussian's standard deviation of 0.29 meV, which is four spacings of the lower half of the modes. The modes have Bose–Einstein statistics, and the structure is frozen at every temperature. Anharmonicity, the long free paths of sound waves, any electrons' heat and a film's interfaces are left out.", "known_error": "It usually reads low, and it failed its check on changes. For about 35 chalcogenide glasses and films at room temperature, it gave a median of about 0.75 of the measured value, and 0.6 to 1.15 for eight in ten. Most bulk selenides read about 0.7, as did Ge₂Sb₂Te₅, the best-measured film, while one laboratory's films and two Te-rich glasses mostly read high. It followed the changes among bulk Ge–Ga–Se glasses, but among like tellurides it did worse than assuming none. Other temperatures are unchecked, and many such glasses soften or crystallise below 600 K.", "at_300_k_w_per_m_k": 0.144, "along_x_y_and_z_at_300_k_w_per_m_k": [0.137, 0.156, 0.137], "by_temperature_w_per_m_k": {"100 K": 0.134, "150 K": 0.14, "200 K": 0.142, "250 K": 0.143, "300 K": 0.144, "400 K": 0.144, "500 K": 0.144, "600 K": 0.145}}, "notes_on_the_results": {"remarks": ["1 of the 6 melts showed Bragg peaks at first, and ended amorphous only when cooled again, faster."]}, "run_times": ["r²SCAN+rVV10 relaxation, perturbation theory and Allen–Feldman sums in our DFT code (100 atoms): 2,932 s on 16 vCPUs (AMD EPYC)."]}